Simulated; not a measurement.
{"formula": "CaSi(BO3)2", "space_group": "R-3", "property": "point defect", "of": {"defect": "Be on B's site"}, "method": {"name": "HSE06 supercell at one k-point, with the atoms held where r²SCAN left them after a search in PBEsol, and corrected for its size", "program": "VASP 6.6.1, with our DFT code for the band gap and the permittivities, and pydefect 0.10.1 for the correction", "known_error": "Only two deep acceptors' levels were checked, which were 0.06 and 0.13 eV deeper than measured; it binds localised holes less deeply than our study in r²SCAN, by up to 2 eV in the widest gaps."}, "notes": ["Charges from +3 to −1 were calculated, in a supercell of 110 atoms whose images lie 10.6 Å apart. There, at one mean-value k-point, away from Γ, VASP relaxed 18 defect structures with PBEsol, and then, with r²SCAN, the best at each charge that the defect held. A relaxation stops, often at its first step in the second functional, once it is predicted to gain under 4 meV more in the first or 8 meV in the second, and that gain is counted. One that runs out of steps may have up to 50 meV left. The size correction (after Kumagai and Oba) uses a static permittivity of 7.3 to 9.0 by axis.", "This Be has no valence electron left to give once the defect's charge is −1, so at +1 the further holes are on the host's atoms. Only the nearest neighbours are listed, so longer bonds may be left out.", "The remaining notes are on the crystal's structure and ground state.", "The gap in r²SCAN is typically 20 to 30% too narrow, by our tests."], "caution": "Some of these results are doubtful; see the notes after them.", "values": {"host_band_gap_eV": 7.85, "stable_charges": [2, 1, 0, -1], "transition_levels": [{"charges": "+2/+1", "above_valence_band_eV": 0.34, "below_conduction_band_eV": 7.51}, {"charges": "+1/0", "above_valence_band_eV": 1.4, "below_conduction_band_eV": 6.46}, {"charges": "0/-1", "above_valence_band_eV": 1.4, "below_conduction_band_eV": 6.45}]}, "structure": {"cell": {"a": 4.616, "c": 15.314}, "sites": [["Ca", "3a", 0, 0, 0], ["Si", "3b", 0, 0, 0.5], ["B", "6c", 0, 0, 0.2307], ["O", "18f", 0.0102, 0.4048, 0.9016]], "relaxed_in": "r²SCAN", "starting_structure": "a calculated one from the Open Quantum Materials Database"}, "ground_state": {"method": "r²SCAN", "program": "our DFT code", "energy_above_hull_meV_per_atom": 68, "magnetic_order": "none"}, "notes_on_the_results": {"notes": ["VASP then ran HSE06 on four of the defect's structures and on the perfect cell, with the atoms held. Those are the states that were stable in r²SCAN or might become so, and the hybrid hasn't tested any other charge. The valence-band top is the perfect cell's highest level, moved by r²SCAN's step from its k-point to the true top, and the gap of 7.9 eV is HSE06's by our DFT code.", "As the Fermi level rises through the gap, the defect's charge goes from +2 to +1, then 0, then −1. (+2/+1) lies 0.34 eV above the valence-band top and 7.51 eV below the conduction-band bottom. (+1/0) lies 1.40 eV above the valence-band top and 6.46 eV below the conduction-band bottom. (0/−1) lies 1.40 eV above the valence-band top and 6.45 eV below the conduction-band bottom.", "Counting from the valence-band top, the study from r²SCAN's energies, in the same gap, has (+2/0) unsettled at 0.54 eV; (0/−1) at 2.23 eV. That study's energy at a charge of 0 isn't plain r²SCAN's, whose self-interaction tends to spread a carrier. The trapped hole's energy is taken from its orbital, as calculated in the same structure without that carrier.", "At a charge of −1, it has 3 O at 1.52 Å, where B had 3 O at 1.37 Å. At a charge of 0, with one unpaired electron and 78% of the atoms' spin on one O, it has 3 O at 1.49 to 1.60 Å, where B had 3 O at 1.37 Å. At a charge of +1, it has 3 O at 1.50 to 1.70 Å, where B had 3 O at 1.37 Å, and lies 0.7 Å off the site, and one O atom has moved 0.8 Å off its site, and two O have formed a bond of 1.51 Å. At a charge of +2, with one unpaired electron and 88% of the atoms' spin on three O, it has 5 O at 1.53 to 1.82 Å, where B had 3 O at 1.37 Å, and lies 0.9 Å off the site, and one O atom has moved 0.8 Å off its site, and two O have formed a bond of 1.41 Å.", "At a charge of +2, HSE06 leaves a force of 1.5 eV/Å, net of any in the perfect cell, on an atom, so that state might gain up to some tenths of an eV by relaxing. With self-interaction taken out, the study in r²SCAN traps a hole 2.23 eV from the valence-band top, at a charge of 0. Methods can differ by half an eV or more on such a carrier, even on one structure.", "The charge 0 is stable by only 0.01 eV, which is within this method's error, so it may not be stable at all. In the study in r²SCAN, the last hole at a charge of +2 and +1 is bound hardly more deeply, if at all, than one that traps itself in the perfect crystal, which gains 0.94 eV with its self-interaction avoided. So it may belong or pass to the host, and those charges may not be stable. HSE06 often makes so wide a gap too narrow, by a few tenths of an eV or, in the widest, by over 2 eV, so levels may lie further from one edge or both than is given, and one just inside the true gap may be missed."]}, "run_times": {"this_property": ["Our DFT code, r²SCAN single point (10 atoms, 100 k-points): 5 s on 4 vCPUs (AMD EPYC).", "Our DFT code, HSE06 single point with band energies (10 atoms, 4×4×4 k-mesh, bands at 2 k-points): 29 s on 16 vCPUs (AMD EPYC).", "Our DFT code, r²SCAN single point with band energies (10 atoms, 200 k-points, bands at 4 k-points): 9 s on 4 vCPUs (AMD EPYC).", "Our DFT code, r²SCAN DFPT Γ-point phonons, permittivity and Born charges with their ground state (10 atoms, 100 k-points, further k-points of its own for the field's response): 13 s on 16 vCPUs (AMD EPYC).", "pydefect, finite-size charge corrections, 28 runs: 2 to 3 s each on 4 vCPUs, summing to 66 s.", "Its runs, timed or not, include those on the perfect crystal, and the semilocal search for the defect's structures."]}}